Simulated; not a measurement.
{"formula": "Lu4(Te4O10)(SO4)4", "space_group": "P-1", "property": "electric field gradients and quadrupole couplings", "method": {"name": "r²SCAN", "program": "dft", "known_error": "In our tests on 74 crystals, 83 quadrupole couplings of various elements lay typically 10% from the measured ones, and within 25% four times in five, though small ones can be far off."}, "notes": ["The gradients are for atoms at rest. Vzz is the tensor's principal value of largest size. A coupling is the size of eQVzz/h, for the isotope's tabulated quadrupole moment Q (Stone, IAEA, INDC(NDS)-0833, 2021). A site's number counts its element's sites in the structure's order.", "Spin–orbit coupling is left out, which can move the gradients at and beside Lu and Te. In our tests it moved some heavy elements' by next to nothing, and Bi's in Bi₂Se₃ by over half.", "The remaining notes are on the crystal's structure and ground state.", "The gap in r²SCAN is typically 20 to 30% too narrow, by our tests."], "caution": "Some of these results are doubtful; see the notes after them.", "structure": {"cell": {"a": 5.336, "b": 8.216, "c": 13.218, "alpha": 88.82, "beta": 87.53, "gamma": 72.7}, "sites": [["Lu", "2i", 0.0946, 0.2312, 0.3798], ["Lu", "2i", 0.2349, 0.2247, 0.8739], ["Te", "2i", 0.4473, 0.5739, 0.365], ["Te", "2i", 0.458, 0.4451, 0.1169], ["S", "2i", 0.1126, 0.0845, 0.1265], ["S", "2i", 0.2693, 0.0764, 0.6211], ["O", "2i", 0.0479, 0.1901, 0.2191], ["O", "2i", 0.1078, 0.9813, 0.8938], ["O", "2i", 0.1278, 0.5889, 0.133], ["O", "2i", 0.1479, 0.1633, 0.7151], ["O", "2i", 0.1543, 0.1973, 0.0433], ["O", "2i", 0.1545, 0.9414, 0.596], ["O", "2i", 0.2165, 0.207, 0.5389], ["O", "2i", 0.254, 0.5647, 0.5754], ["O", "2i", 0.3091, 0.4013, 0.332], ["O", "2i", 0.3547, 0.9434, 0.1401], ["O", "2i", 0.3904, 0.4055, 0.9617], ["O", "2i", 0.409, 0.4182, 0.7718], ["O", "2i", 0.4451, 0.994, 0.3682]], "relaxed_in": "r²SCAN", "starting_structure": "a measured one from the Crystallography Open Database"}, "values": {"sites": {"Lu1": {"Vzz_1e21_V_per_m2": 7.36, "asymmetry": 0.73, "isotope": "175Lu", "quadrupole_coupling_size_MHz": 621, "highest_NQR_line_MHz": 126}, "Lu2": {"Vzz_1e21_V_per_m2": 12.9, "asymmetry": 0.79, "isotope": "175Lu", "quadrupole_coupling_size_MHz": 1092, "highest_NQR_line_MHz": 218}, "Te1": {"Vzz_1e21_V_per_m2": -50.5, "asymmetry": 0.3}, "Te2": {"Vzz_1e21_V_per_m2": -56.5, "asymmetry": 0.48}, "S1": {"Vzz_1e21_V_per_m2": 0.86, "asymmetry": 0.98, "isotope": "33S", "quadrupole_coupling_size_MHz": 1.44, "highest_NQR_line_MHz": 0.83}, "S2": {"Vzz_1e21_V_per_m2": 0.47, "asymmetry": 0.76, "isotope": "33S", "quadrupole_coupling_size_MHz": 0.791, "highest_NQR_line_MHz": 0.432}, "O1": {"Vzz_1e21_V_per_m2": 14.1, "asymmetry": 0.09, "Vzz_axis": "towards a neighbouring S", "isotope": "17O", "quadrupole_coupling_size_MHz": 8.7, "highest_NQR_line_MHz": 2.61}, "O2": {"Vzz_1e21_V_per_m2": 14.1, "asymmetry": 0.16, "Vzz_axis": "towards a neighbouring S", "isotope": "17O", "quadrupole_coupling_size_MHz": 8.75, "highest_NQR_line_MHz": 2.61}, "O3": {"Vzz_1e21_V_per_m2": 11.8, "asymmetry": 0.11, "Vzz_axis": "towards a neighbouring Te", "isotope": "17O", "quadrupole_coupling_size_MHz": 7.3, "highest_NQR_line_MHz": 2.18}, "O4": {"Vzz_1e21_V_per_m2": 13.8, "asymmetry": 0.11, "Vzz_axis": "towards a neighbouring S", "isotope": "17O", "quadrupole_coupling_size_MHz": 8.53, "highest_NQR_line_MHz": 2.55}, "O5": {"Vzz_1e21_V_per_m2": 13.9, "asymmetry": 0.03, "Vzz_axis": "towards a neighbouring S", "isotope": "17O", "quadrupole_coupling_size_MHz": 8.62, "highest_NQR_line_MHz": 2.59}, "O6": {"Vzz_1e21_V_per_m2": 13.9, "asymmetry": 0.03, "Vzz_axis": "towards a neighbouring S", "isotope": "17O", "quadrupole_coupling_size_MHz": 8.59, "highest_NQR_line_MHz": 2.58}, "O7": {"Vzz_1e21_V_per_m2": 13.8, "asymmetry": 0.12, "Vzz_axis": "towards a neighbouring S", "isotope": "17O", "quadrupole_coupling_size_MHz": 8.55, "highest_NQR_line_MHz": 2.56}, "O8": {"Vzz_1e21_V_per_m2": 10.6, "asymmetry": 0.37, "Vzz_axis": "towards a neighbouring Te", "isotope": "17O", "quadrupole_coupling_size_MHz": 6.55, "highest_NQR_line_MHz": 1.91}, "O9": {"Vzz_1e21_V_per_m2": 10.8, "asymmetry": 0.21, "Vzz_axis": "towards a neighbouring Te", "isotope": "17O", "quadrupole_coupling_size_MHz": 6.67, "highest_NQR_line_MHz": 1.98}, "O10": {"Vzz_1e21_V_per_m2": 14.0, "asymmetry": 0.03, "Vzz_axis": "towards a neighbouring S", "isotope": "17O", "quadrupole_coupling_size_MHz": 8.67, "highest_NQR_line_MHz": 2.6}, "O11": {"Vzz_1e21_V_per_m2": 9.8, "asymmetry": 0.78, "Vzz_axis": "at 19° to its shortest bond (to Te)", "isotope": "17O", "quadrupole_coupling_size_MHz": 6.07, "highest_NQR_line_MHz": 1.66}, "O12": {"Vzz_1e21_V_per_m2": 10.0, "asymmetry": 0.9, "Vzz_axis": "at 22° to its shortest bond (to Te)", "isotope": "17O", "quadrupole_coupling_size_MHz": 6.22, "highest_NQR_line_MHz": 1.67}, "O13": {"Vzz_1e21_V_per_m2": 13.9, "asymmetry": 0.1, "Vzz_axis": "towards a neighbouring S", "isotope": "17O", "quadrupole_coupling_size_MHz": 8.61, "highest_NQR_line_MHz": 2.58}}}, "ground_state": {"method": "r²SCAN", "program": "dft", "energy_above_hull_meV_per_atom": 0, "magnetic_order": "none"}, "notes_on_the_results": {"notes": ["By Löwdin's projections, O1's p orbital along the axis of Vzz holds 1.45 electrons, and the two across it 1.79 each on average; O10's p orbital along the axis of Vzz holds 1.45 electrons, and the two across it 1.79 each on average; O2's p orbital along the axis of Vzz holds 1.45 electrons, and the two across it 1.79 each on average. These counts move charge from anions to cations, so they compare only between sites with like neighbours, and to about 0.03 electron. In our tests such counts followed large changes of a gradient, but not always those of about 10%.", "Where the asymmetry is near 1, Vzz's sign and axis say little."]}, "run_times": {"this_property": ["r²SCAN single point with electric field gradients (38 atoms, 84 k-points): 35 s on 16 vCPUs (AMD EPYC).", "r²SCAN single point (38 atoms, 84 k-points): 69 s on 16 vCPUs (AMD EPYC).", "Together these used 28 vCPU-minutes."]}}